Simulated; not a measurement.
{"formula": "Hf2Rh2Sn", "space_group": "P4/mbm", "property": "relaxed structure and formation energy", "method": {"name": "r²SCAN", "program": "dft", "known_error": "On alloys and other crystals with few anions or none in our tests, it missed measured formation enthalpies by 0.05 eV per atom and volumes by 1.5% on average. Its competing phases and elements may have used any of our builds. Put on one zero, their energies agreed within 0.13 meV per atom in nine of ten, but about one magnetic run in fifty ended in another state."}, "notes": ["A learned potential took the relaxation's first steps, and DFT finished it. No distortion of lower symmetry was looked for, except any that an order of spins or orbitals brings, so the crystal may be unstable against one.", "The values with spin–orbit coupling rest on a further run, with no atom moved. All the others leave it out.", "The hull is built from a list of measured and predicted phases of these elements, in the same method. Most of those were relaxed by a learned potential and then loosely by DFT, which in a few left the potential's cell as it was.", "In our tests the cohesive energies of 22 transition metals missed by 0.4 eV per atom on average, and a compound carries its elements' errors in proportion.", "The states at the Fermi level are averaged over about 0.1 eV.", "The formation energy is relative to hcp Hf, fcc Rh and grey Sn.", "Our list of phases has no other structure of this formula, so none was compared.", "r²SCAN puts grey tin, the reference for Sn, about 0.1 eV per atom too far below white tin, the metal (against the real difference in Mehl et al., arXiv:2010.07168). So a metal's formation energy can be about 0.1 eV too high for each Sn atom, as our fit to measured intermetallics also finds, with a wide scatter. That changes its energy above the hull only where elemental Sn is a competing phase."], "structure": {"cell": {"a": 7.567, "c": 3.202}, "sites": [["Hf", "4g", 0.1635, 0.6635, 0], ["Rh", "4h", 0.3685, 0.8685, 0.5], ["Sn", "2b", 0, 0, 0.5]], "relaxed_in": "r²SCAN", "before_relaxation": {"source": "a calculated one from the Open Quantum Materials Database", "space_group": "P4/mbm", "cell": {"a": 7.611, "c": 3.214}, "sites": [["Hf", "4g", 0.1632, 0.6632, 0], ["Rh", "4h", 0.3684, 0.8684, 0.5], ["Sn", "2b", 0, 0, 0.5]]}}, "values": {"formation_energy_eV_per_atom": -0.81, "energy_above_hull_meV_per_atom": 32, "cohesive_energy_eV_per_atom": 6.18, "band_gap_eV": 0.0, "states_at_fermi_level_per_eV_per_atom": 0.26, "unenhanced_sommerfeld_coefficient_mJ_per_K2_per_mol_of_atoms": 0.61, "density_g_per_cm3": 12.34, "volume_Å3_per_atom": 18.34, "magnetic_order": "none", "formation_energy_with_spin_orbit_eV_per_atom": -0.81, "band_gap_with_spin_orbit_eV": 0.0, "states_at_fermi_level_with_spin_orbit_per_eV_per_atom": 0.27, "dimensions_of_bonding": 3, "is_polar": false, "nearest_neighbours_Å": {"Hf–Rh": 2.72, "Rh–Sn": 2.96}, "neighbours": {"Hf": "6 Rh (2 at 2.72 and 4 at 2.76 Å), 3 Hf (2 at 3.20 and 1 at 3.50 Å) and 4 Sn at 3.25 Å", "Rh": "6 Hf (2 at 2.72 and 4 at 2.76 Å), 3 Rh (1 at 2.81 and 2 at 3.20 Å) and 2 Sn at 2.96 Å", "Sn": "4 Rh at 2.96 Å, 2 Sn at 3.20 Å and 8 Hf at 3.25 Å"}, "lowest_mixture_of_other_formulas": [{"formula": "HfRhSn", "space_group": "P-62c", "share_of_atoms": 0.6, "formation_energy_eV_per_atom": -0.773, "structure_is_from": "the Materials Project"}, {"formula": "HfRh", "space_group": "Cmcm", "share_of_atoms": 0.4, "formation_energy_eV_per_atom": -0.946, "structure_is_by_analogy": true}], "energy_above_that_mixture_meV_per_atom": 32}, "notes_on_the_results": {"notes": ["The relaxed crystal is itself among the listed phases, one from OQMD.", "No lower state came from starting with parallel spins.", "Its electrons could fill whole bands, but these overlap the next by at least 1.48 eV."]}, "run_times": {"relaxation_and_ground_state": ["The learned potential PET-MAD, first guess at the structure, which DFT may not use (10 atoms): 10 s on 4 vCPUs (AMD EPYC).", "r²SCAN single point, 5 runs (10 atoms): from 8 s (63 k-points, spin-polarised) to 21 s (192 k-points, spin-polarised, light settings) on 4 vCPUs (AMD EPYC), summing to 69 s.", "r²SCAN relaxation, 2 runs (10 atoms, 5 steps): 8 s (216 k-points) and 12 s (500 k-points) on 16 vCPUs (AMD EPYC).", "r²SCAN single point with band energies (10 atoms, 252 k-points, bands at 140 k-points): 13 s on 16 vCPUs (AMD EPYC).", "r²SCAN single point with density of states (10 atoms, 108 k-points, 864-point k-mesh for the density of states): 18 s on 4 vCPUs (AMD EPYC).", "r²SCAN+SOC single point with density of states (10 atoms, 108 k-points, 864-point k-mesh for the density of states): 25 s on 16 vCPUs (AMD EPYC).", "Together these used 22 vCPU-minutes."]}}